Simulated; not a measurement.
{"formula": "Lu2GeO5", "space_group": "C2/c", "property": "electric field gradients and quadrupole couplings", "method": {"name": "r²SCAN", "program": "dft", "known_error": "In our tests on 74 crystals, 83 quadrupole couplings of various elements lay typically 10% from the measured ones, and within 25% four times in five, though small ones can be far off."}, "notes": ["The gradients are for atoms at rest. Vzz is the tensor's principal value of largest size. A coupling is the size of eQVzz/h, for the isotope's tabulated quadrupole moment Q (Stone, IAEA, INDC(NDS)-0833, 2021). A site's number counts its element's sites in the structure's order.", "Spin–orbit coupling is left out, which can move the gradients at and beside Lu. In our tests it moved some heavy elements' by next to nothing, and Bi's in Bi₂Se₃ by over half.", "The remaining notes are on the crystal's structure and ground state.", "The gap in r²SCAN is typically 20 to 30% too narrow, by our tests."], "caution": "Some of these results are doubtful; see the notes after them.", "structure": {"cell": {"a": 14.686, "b": 6.734, "c": 10.281, "beta": 121.82}, "sites": [["Lu", "8f", 0.0361, 0.2416, 0.4676], ["Lu", "8f", 0.137, 0.1271, 0.8389], ["Ge", "8f", 0.1857, 0.4035, 0.3081], ["O", "8f", 0.0166, 0.0987, 0.8973], ["O", "8f", 0.0834, 0.4889, 0.1299], ["O", "8f", 0.118, 0.2001, 0.3286], ["O", "8f", 0.1946, 0.1577, 0.6775], ["O", "8f", 0.2054, 0.4227, 0.9459]], "relaxed_in": "r²SCAN", "starting_structure": "a calculated one from the Materials Project"}, "values": {"sites": {"Lu1": {"Vzz_1e21_V_per_m2": 19.1, "asymmetry": 0.45, "isotope": "175Lu", "quadrupole_coupling_size_MHz": 1612, "highest_NQR_line_MHz": 338}, "Lu2": {"Vzz_1e21_V_per_m2": 20.6, "asymmetry": 0.92, "isotope": "175Lu", "quadrupole_coupling_size_MHz": 1735, "highest_NQR_line_MHz": 338}, "Ge": {"Vzz_1e21_V_per_m2": 4.17, "asymmetry": 0.61, "isotope": "73Ge", "quadrupole_coupling_size_MHz": 19.8, "highest_NQR_line_MHz": 3.19}, "O1": {"Vzz_1e21_V_per_m2": 1.37, "asymmetry": 0.89, "Vzz_axis": "at 78° to its shortest bond (to Lu)", "isotope": "17O", "quadrupole_coupling_size_MHz": 0.846, "highest_NQR_line_MHz": 0.228}, "O2": {"Vzz_1e21_V_per_m2": 7.7, "asymmetry": 0.2, "Vzz_axis": "towards a neighbouring Ge", "isotope": "17O", "quadrupole_coupling_size_MHz": 4.77, "highest_NQR_line_MHz": 1.42}, "O3": {"Vzz_1e21_V_per_m2": 6.84, "asymmetry": 0.17, "Vzz_axis": "towards a neighbouring Ge", "isotope": "17O", "quadrupole_coupling_size_MHz": 4.24, "highest_NQR_line_MHz": 1.26}, "O4": {"Vzz_1e21_V_per_m2": 9.08, "asymmetry": 0.27, "Vzz_axis": "towards a neighbouring Ge", "isotope": "17O", "quadrupole_coupling_size_MHz": 5.62, "highest_NQR_line_MHz": 1.66}, "O5": {"Vzz_1e21_V_per_m2": 7.57, "asymmetry": 0.18, "Vzz_axis": "towards a neighbouring Ge", "isotope": "17O", "quadrupole_coupling_size_MHz": 4.68, "highest_NQR_line_MHz": 1.4}}}, "ground_state": {"method": "r²SCAN", "program": "dft", "energy_above_hull_meV_per_atom": 19, "magnetic_order": "none"}, "notes_on_the_results": {"notes": ["By Löwdin's projections, O2's p orbital along the axis of Vzz holds 1.55 electrons, and the two across it 1.75 each on average; O4's p orbital along the axis of Vzz holds 1.54 electrons, and the two across it 1.76 each on average; O5's p orbital along the axis of Vzz holds 1.56 electrons, and the two across it 1.75 each on average. These counts move charge from anions to cations, so they compare only between sites with like neighbours, and to about 0.03 electron. In our tests such counts followed large changes of a gradient, but not always those of about 10%.", "Where the asymmetry is near 1, Vzz's sign and axis say little.", "The remaining notes are on the crystal's structure and ground state.", "Another structure of this formula, one from the Materials Project in space group P2_1/c, lies 6 meV per atom below the crystal."]}, "run_times": {"this_property": ["r²SCAN single point with electric field gradients (32 atoms, 108 k-points): 25 s on 16 vCPUs (AMD EPYC).", "r²SCAN single point (32 atoms, 108 k-points): 35 s on 16 vCPUs (AMD EPYC).", "Together these used 16 vCPU-minutes."]}}